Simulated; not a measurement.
{"formula": "Cs2SrCuCl6", "space_group": "I4/mmm", "property": "effective masses", "method": {"name": "r²SCAN+rVV10 without spin–orbit coupling or phonons, as the bare bands' conductivity masses, averaged over each edge's carriers at 300 K", "program": "The DFT code and BoltzTraP2 26.3.1"}, "notes": ["A carrier's mass is the harmonic mean over directions.", "The distance to the next band is the least at one k-point, among the states within 0.1 eV of the edge.", "The masses are averaged over magnetic domains.", "The moments are held in their order, which a real crystal may have lost at 300 K. Another order, even of nearly the same energy, can halve or double a heavy mass.", "Values are capped at 50 mₑ. A heavier mass is only rough, and the interpolation's noise can make it far too light.", "The remaining notes are on the crystal's structure and ground state.", "Without a U, the gap in r²SCAN+rVV10 of a compound with moments on an open d shell can be several times too narrow.", "r²SCAN+rVV10 can choose the wrong magnetic order, or give one to a crystal that really has none."], "caution": "Some of these results are doubtful; see the notes after them.", "structure": {"cell": {"a": 7.265, "c": 11.103}, "sites": [["Cs", "4d", 0, 0.5, 0.25], ["Sr", "2a", 0, 0, 0], ["Cu", "2b", 0, 0, 0.5], ["Cl", "4e", 0, 0, 0.2516], ["Cl", "8h", 0.2755, 0.2755, 0]], "relaxed_in": "r²SCAN+rVV10", "starting_structure": "a calculated one from the Alexandria database"}, "values": {"electron_mass_mₑ": 18, "electron_masses_by_direction_mₑ": {"in the ab plane": 12, "along c": "over 50"}, "electron_density_of_states_mass_mₑ": 12, "effective_density_of_conduction_states_at_300_K_per_cm3": 9.8e+20, "distance_to_the_next_conduction_band_of_its_spin_eV": 4.13, "hole_mass_mₑ": 8.3, "hole_masses_by_direction_mₑ": {"in the ab plane": 26, "along c": 3.5}, "hole_density_of_states_mass_mₑ": 10, "effective_density_of_valence_states_at_300_K_per_cm3": 8.1e+20, "distance_to_the_next_valence_band_of_its_spin_eV": 0.36}, "ground_state": {"method": "r²SCAN+rVV10", "program": "dft", "energy_above_hull_meV_per_atom": 40, "magnetic_order": "antiferromagnetic"}, "notes_on_the_results": {"notes": ["Electrons: 11.8 mₑ in the ab plane and 1600 along c, with a harmonic mean of 17.6. Their density-of-states mass, with all bands and valleys, is 11.5 mₑ. At the edge's own wavevector, the next band of its spin lies 5.15 eV higher. Among the states within 0.1 eV of the edge, that vertical distance falls to about 4.13 eV.", "The gap of these bands, 0.98 eV, is well under HSE06's, 2.93, but HSE06 can overstate the gaps of such compounds, so either may be the nearer.", "The magnetic cell is twice as large as the crystal's primitive cell. That folds the bands, so the next band can be the same one, brought from another wavevector."], "on_the_method": {"known_error": "We have no test on magnets or on bands as narrow as its electrons' and holes', whose masses depend strongly on the functional, and whose real carriers often hop as small polarons."}}, "run_times": {"this_property": ["r²SCAN+rVV10 single point with band energies, 6 runs (20 atoms, 64 k-points, spin-polarised): from 26 s (bands at 1 k-point) to 3.4 min (bands at 320 k-points) on 16 vCPUs (Intel Xeon), summing to 12 min.", "BoltzTraP2, band interpolation and Boltzmann transport (20 atoms, 8 bands, 478 irreducible k-points): 4 s on 4 vCPUs (Intel Xeon).", "Together these used 3.2 vCPU-hours."]}}